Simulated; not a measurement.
{"formula": "Gd5Ru2", "space_group": "C2/c", "property": "surface energy and work function", "of": {"face": "(0 0 1)", "termination": "GdRu, with Gd at 0.70 Å beneath it as cut"}, "method": {"name": "r²SCAN on a slab", "program": "dft", "known_error": "In our r²SCAN tests on four faces of Fe and Ni, work functions were 0.25 to 1.0 eV too low, and Fe's mean surface energy matched measurement; other magnets' are untested."}, "notes": ["The slab was started in the crystal's magnetic order, and no other was tried at the face.", "The surface stress is rough: in our test on one face of a metal, it went from 0.8 to 1.9 N/m with the mesh and the thickness.", "The moments are sizes, for each element's outermost atoms, however deep those lie. Each is within a sphere whose radius is about 0.4 of its atom's shortest bond, so a change in that bond at the face changes the value by that alone.", "The cut breaks 17.4 Gd–Gd (3.55 to 3.74 Å) and 11.6 Gd–Ru (2.80 to 2.97 Å) bonds per nm², for the two new faces together.", "The slab is bare and stoichiometric. A learned potential (PET-OMat, with Tb for Gd) chose its cut and starting positions, from which r²SCAN relaxed it. A reconstruction may have been missed, and no other thickness was tried.", "The remaining notes are on the crystal's structure and ground state.", "r²SCAN can give a metal moments that are too large, or that the real one lacks, and can choose the wrong order."], "caution": "Some of these results are doubtful; see the notes after them.", "values": {"surface_energy_J_per_m2": 1.23, "work_function_eV": 3.25, "tensile_surface_stress_averaged_over_directions_N_per_m": 0.9, "outer_atoms_move_out_from_slab_middle_A": {"Gd": -0.07, "Ru": -0.34}, "moment_within_spheres_of_topmost_atoms_μB": {"Ru": 0.43, "Gd": 7.1}, "their_moment_within_spheres_in_the_crystal_μB": {"Ru": 0.41, "Gd": 7.13}}, "structure": {"cell": {"a": 16.092, "b": 6.441, "c": 7.232, "beta": 96.32}, "sites": [["Gd", "4e", 0, 0.0716, 0.25], ["Gd", "8f", 0.0922, 0.3917, 0.9128], ["Gd", "8f", 0.216, 0.0732, 0.3194], ["Ru", "8f", 0.1121, 0.2159, 0.5785]], "relaxed_in": "r²SCAN", "starting_structure": "a calculated one from the Open Quantum Materials Database", "slab": {"atoms": 28, "thickness_A": 14.4, "surface_cell": {"a": 6.44, "b": 8.67, "gamma": 68.2}}}, "ground_state": {"method": "r²SCAN", "program": "dft", "energy_above_hull_meV_per_atom": 0, "magnetic_order": "ferromagnetic", "kind_of_order_is_decided_in_this_method": false}, "notes_on_the_results": {"notes": ["Another cut of this face, which the learned potential puts about as low or lower, wasn't calculated to the end or failed a check.", "The remaining notes are on the crystal's structure and ground state.", "The magnetic order is undecided, since the lowest states are too close to rank with confidence."]}, "run_times": {"this_property": ["The learned potential PET-OMat, first guess at the structure, which DFT may not use (14 atoms): 9 s on 4 vCPUs (Intel Xeon).", "The learned potential PET-OMat, screening and relaxations of candidate slabs, 3 runs (at most 96 atoms): from 51 s (1 face) to 4.7 min (15 faces) on 16 vCPUs (AMD EPYC), summing to 6.4 min.", "r²SCAN relaxation in a fixed cell, 3 runs (28 atoms, spin-polarised, cell with vacuum): from 2.1 min (30 k-points, 5 steps) to 4.4 min (30 k-points, 7 steps) on 16 vCPUs (AMD EPYC), summing to 11 min.", "r²SCAN relaxation in a fixed cell (56 atoms, 18 k-points, spin-polarised, cell with vacuum, 17 steps): 21 min on 32 vCPUs (AMD EPYC).", "r²SCAN single point, 7 runs (spin-polarised): from 2.1 min (14 atoms, 648 k-points) to 4.9 min (28 atoms, 360 k-points) on 16 vCPUs (AMD EPYC), summing to 25 min.", "r²SCAN single point (56 atoms, 36 k-points, spin-polarised, cell with vacuum): 6.1 min on 32 vCPUs (AMD EPYC).", "Together these used 26 vCPU-hours.", "These runs were for 4 cuts of its faces together."]}}